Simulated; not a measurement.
{"step": "Ru(tmm)(CO)3* → Ru(CH2C(CH)CH2)(CO)3* + H*", "abbreviations": {"tmm": "trimethylenemethane, C4H6"}, "face": "CsCl-type RuSi(110)", "about": "Part of a network of reactions for the thermal atomic layer deposition of RuSi on itself. The slab was cut from the crystal at rev-vdW-DF2's lattice (a = 2.931 Å), and is 6.3 Å thick, with its lowest 50% of atoms held and Ru and Si outermost. In rev-vdW-DF2 it had the lowest surface energy of 8 endings of 5 low-index faces that aren't polar, each in its smallest cell, at chemical potentials midway between those of the film's equilibria with its two neighbouring solids. In rev-vdW-DF2's tests of this slab with Cl, CO and an adatom, a finer k-mesh than the energies' moved an energy of adsorption by up to 0.03 eV (1.5%), a wider cell (where the site was the same) by 0.02 eV (1.1%), and more held layers by 0.04 eV (2.2%), where the percentages are of those energies' mean size. The film is taken to be this form of the crystal, though it may grow in another, or be amorphous.", "method": "Plane-wave PAW DFT in our DFT code. rev-vdW-DF2 made the structures and vibrations, from starts that learned potentials proposed, and r²SCAN+rVV10, optB88-vdW and RPBE are single points on those structures. optB88-vdW is close kin to rev-vdW-DF2, so their agreement shows little, and RPBE has no dispersion, so it binds large fragments too weakly. A star marks what is adsorbed. Each fragment is alone in its cell on a clean face, where a film that grows is crowded and rough. Energies are electronic, with no zero-point energy unless they say so. The slab is Ru56Si56, with its lowest 56 atoms held, in a cell of 1.70 nm² by 27.5 Å, with a dipole correction. Its k-mesh is 2×2 shifted for structures and 3×3 for energies, which are extrapolated from a Gaussian smearing of 0.2 eV. Each energy had a search for lower electronic states. rev-vdW-DF2's also tested for a magnet, and the other methods have spin only where it found one. Wavenumbers are with the slab held still, so by the reduced mass the stretch of a bond to one of its atoms is too low, by up to about half where that atom is much the lighter. Reactants and products are each at their lowest found, and apart, from runs that aren't among those timed here. For a metal complex that any cycle doses, a whole silane, H2, O2, O3 and N2O, that is only among the forms in which it lands from the gas. Free molecules and solids were relaxed in rev-vdW-DF2 too, in cells and meshes of their own, and each method has one cutoff for them and the slab. Atoms count as bonded within 1.22 times the sum of their covalent radii plus 0.1 Å, and hollows of different stacking aren't told apart.", "search": "The learned potential PET-MAD began 18 scans and 40 guesses with the bonds half made, and refined the lowest, which it also tried at 24 other places. Another learned potential climbed from 32 copies of the lowest tops. DFT tried 2 of the lowest paths, and a lower one may exist. Moves between sites and conformers are taken to be faster than the step. One calculator jumped between all these structures, which is the likely cause of any warning on its trajectory's energy.", "known_errors": ["Against 15 barriers of small molecules on Ru, Rh, Ir and NiAl, derived from measurements (three are those of functionals that match molecular beams, one of them RPBE), the mean absolute error was 0.41 eV (46% of the mean size) in rev-vdW-DF2, 0.50 (55%) in r²SCAN+rVV10, 0.35 (39%) in optB88-vdW and 0.16 (18%) in RPBE. On average rev-vdW-DF2 put the 7 from the gas 0.56 eV (77%) too low, the 5 splittings on the surface 0.29 eV (31%) too low and the 3 recombinations 0.28 eV (22%) too high. In rev-vdW-DF2, 29 differences between them of over 0.2 eV (0.87 on average) were 58% off, and 86% had the right sign. So rev-vdW-DF2 missed our pass mark (0.2 eV and 25%, with differences under 50% off and 85% right in sign). RPBE met it. Trends between faces are barely tested. No measured case had a halogen, a precursor or a large ligand, or was on Mo or a silicide.", "In all 26 whole reactions that were checked against tabulated enthalpies (of metal halides, carbonyls and RuO₄), all four methods put the way from the gaseous precursor to the film too far uphill, by a mean 1.6 to 1.9 eV a molecule (47% to 57% of the mean size). Their spread doesn't show this error, and how it's shared among the steps is unknown.", "A random 162 steps were searched again on PET-MAD alone, about three times as hard and from another seed. In rev-vdW-DF2 its top was over 0.1 eV lower (about 14% of a typical barrier) in 24, and that much higher in 11. Only 10 of the lower ones were converged saddles that lead to the products, and those were at most 0.5 eV lower.", "As a test of the program alone, VASP made r²SCAN+rVV10 single points on the same structures for 1099 steps of smaller fragments without spin. Its barriers differed from our DFT code's by a mean 0.004 eV (0.6% of their mean size), and by at most 0.03."], "outcome": "The top is a saddle that was converged on DFT's forces, with a negative curvature along its mode. DFT relaxations from its two sides gave the structures before and after it. Those could stop at 0.05 eV/Å, so either may be a shelf and no true minimum.", "top_above_the_reactants_eV": {"rev-vdW-DF2": 0.9, "r²SCAN+rVV10": 0.97, "optB88-vdW": 1.0, "RPBE": 1.24, "range": "0.34 eV, 33% of their mean size (0.10 eV without RPBE)"}, "top_above_the_free_molecule_eV": {"rev-vdW-DF2": 0.43, "r²SCAN+rVV10": 0.35, "optB88-vdW": 0.44, "RPBE": 1.69, "range": "1.34 eV, 184% of their mean size (0.09 eV without RPBE)", "signs": "agree"}, "reaction_energy_eV": {"rev-vdW-DF2": -1.39, "r²SCAN+rVV10": -1.42, "optB88-vdW": -1.24, "RPBE": -0.07, "range": "1.35 eV, 131% of their mean size (0.18 eV without RPBE)", "signs": "agree"}, "rates": {"about": "By transition-state theory, at kT/h over the highest in free energy of the top and the two sides, with no tunnelling, diffusion or count of equivalent paths. Where two fragments meet, a constant is per site, and is to be multiplied by both coverages. The adsorbate's atoms vibrate harmonically on a rigid slab, with imaginary modes and those under 50 cm⁻¹ raised to that, which understates the entropy of what is loosely bound.", "°C": [200, 300, 400], "forward": {"rev-vdW-DF2_zero_point_change_to_the_top_eV": -0.18, "rev-vdW-DF2_prefactor_over_the_top_at_300_°C_per_s": "2.2e+12", "log10_rate_constant_per_s": {"rev-vdW-DF2": [4.6, 6.0, 7.0], "r²SCAN+rVV10": [3.9, 5.4, 6.5], "optB88-vdW": [3.5, 5.1, 6.3], "RPBE": [1.0, 3.0, 4.4], "range": [3.6, 3.0, 2.6], "range_without_RPBE": [1.1, 0.9, 0.7]}}, "backward": {"rev-vdW-DF2_zero_point_change_to_the_top_eV": 0.01, "rev-vdW-DF2_prefactor_over_the_top_at_300_°C_per_s": "3.2e+14", "log10_rate_constant_per_s": {"rev-vdW-DF2": [-10.1, -5.8, -2.7], "r²SCAN+rVV10": [-11.1, -6.6, -3.4], "optB88-vdW": [-9.5, -5.2, -2.3], "RPBE": [0.4, 2.9, 4.7], "range": [11.5, 9.5, 8.1], "range_without_RPBE": [1.6, 1.4, 1.1]}}, "from_the_gas": {"about": "Of an ideal gas that is trapped at every collision, and then either leaves or takes this step, on 15 sites a nm².", "collisions_per_site_and_s_at_10_Pa": [5200.0, 4700.0, 4400.0], "log10_chance_per_collision": {"rev-vdW-DF2": [-7.6, -6.9, -6.3], "r²SCAN+rVV10": [-6.7, -6.1, -5.7], "optB88-vdW": [-7.7, -7.0, -6.4], "RPBE": [-21.0, -18.0, -15.8], "range": [14.3, 11.9, 10.1], "range_without_RPBE": [1.0, 0.9, 0.7]}}}, "in_rev-vdW-DF2": {"apart": {"Ru(tmm)(CO)3*": "no bond to the slab", "Ru(CH2C(CH)CH2)(CO)3*": "Ru to 2 Ru and 2 Si; C to 1 Ru and 1 Si; C to 1 Ru (×3)", "H*": "H to 1 Ru"}, "along_the_path": {"before": {"eV_against_the_top_on_the_structures_mesh": -0.87, "parting_C9–H10_Å": 1.1, "bonded": "no bond to the slab"}, "top": {"eV_against_the_top_on_the_structures_mesh": 0.0, "parting_C9–H10_Å": 1.82, "bonded": "C to 1 Ru; H to 1 Ru"}, "after": {"eV_against_the_top_on_the_structures_mesh": -0.07, "parting_C9–H10_Å": 2.34, "bonded": "C to 1 Ru; H to 1 Ru and 1 Si"}}, "at_the_top": {"bonds_to_the_slab_Å": {"C9–Ru(s)": [2.17], "H10–Ru(s)": [1.63]}, "own_bonds_Å": {"Ru1–C2": 2.23, "Ru1–C5": 2.1, "C2–C5": 1.44, "Ru1–C6": 2.26, "C5–C6": 1.44, "Ru1–C9": 2.39, "C5–C9": 1.43, "Ru1–C12": 1.91, "C12–O13": 1.15, "Ru1–C14": 1.92, "C14–O15": 1.15, "Ru1–C16": 1.93, "C16–O17": 1.15}, "bader_charge_e": -0.29, "bader_charges_e": {"Ru1": 0.83, "C2": -0.15, "C5": -0.08, "C6": -0.2, "C9": -0.3, "C12": 0.95, "O13": -1.11, "C14": 0.94, "O15": -1.11, "C16": 0.92, "O17": -1.12}, "work_function_eV": {"clean": 5.13, "with_it": 5.0}, "d_band_centre_of_the_bonded_atoms_when_clean_eV": -1.32, "largest_move_of_a_slab_atom_Å": 0.21, "wavenumbers_cm-1": "557i 20 24 31 50 62 69 75 86 99 110 180 228 283 309 342 378 414 433 437 446 457 461 468 522 531 539 586 747 767 820 840 849 892 936 961 1003 1159 1292 1342 1401 1443 1861 1976 1990 2048 2841 3029 3043 3104 3131", "structure_Å": "Ru1 0.00 0.00 4.06; C2 1.62 -1.54 4.09; H3 2.50 -1.24 4.66; H4 1.27 -2.56 4.26; C5 1.40 -0.94 2.80; C6 1.79 0.45 2.75; H7 2.69 0.78 3.26; H8 1.43 1.10 1.93; C9 0.22 -1.36 2.11; H10 -1.01 -0.23 1.36; H11 -0.18 -2.32 2.45; C12 0.60 0.88 5.64; O13 1.00 1.39 6.59; C14 -1.34 -1.09 4.89; O15 -2.12 -1.78 5.39; C16 -1.24 1.39 3.56; O17 -2.00 2.23 3.32; Ru(s) -0.31 -0.91 0.05"}}, "notes": ["Ru(tmm)(CO)3* is taken as it lands from the gas, with no full bond from its Ru to the slab. A form with one may be much lower, and may be the one in which it lands on another face.", "Whatever has over nine atoms other than H is in a wider cell than the rest. Each energy is taken against its own cell's clean slab.", "In RPBE the reactant lies above the free molecule at this structure, so that method's rates here mean little."], "run_times": ["a search for a fragment's poses with the learned potential PET-MAD (129 atoms): 1,008 s on 16 vCPUs (AMD EPYC).", "a search for a step's saddles with the learned potential PET-MAD (129 atoms): 2,469 s on 16 vCPUs (AMD EPYC).", "rev-vdW-DF2 search for a saddle and its ends in our DFT code, with the learned potential PET-MAD choosing the steps, 2 runs (129 atoms): 887 to 1,403 s each on 16 vCPUs (AMD EPYC, Intel Xeon).", "rev-vdW-DF2 relaxation of a slab in our DFT code (112 atoms): 51 s on 16 vCPUs (AMD EPYC).", "rev-vdW-DF2 single point on a slab in our DFT code, with a search for lower electronic states, 3 runs (112 to 129 atoms): 35 to 579 s each on 16 vCPUs (AMD EPYC).", "r²SCAN+rVV10 single point on a slab in our DFT code, with a search for lower electronic states, 2 runs (112 to 129 atoms): 280 to 766 s each on 16 vCPUs (AMD EPYC, Intel Xeon).", "optB88-vdW single point on a slab in our DFT code, with a search for lower electronic states, 2 runs (112 to 129 atoms): 97 to 248 s each on 16 vCPUs (AMD EPYC, Intel Xeon).", "RPBE single point on a slab in our DFT code, with a search for lower electronic states, 2 runs (112 to 129 atoms): 56 to 131 s each on 16 vCPUs (AMD EPYC).", "searches for saddles and their ends with a learned potential, and not DFT (129 atoms): 30 s on one shared H100.", "rev-vdW-DF2 force constants of an adsorbate by finite differences in our DFT code, 3 runs (129 atoms): 900 to 1,363 s each on 16 vCPUs (AMD EPYC, Intel Xeon)."]}